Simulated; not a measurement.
{"formula": "SrSc2(SeO3)4", "space_group": "P-1", "property": "band gap under pressure", "method": {"name": "r²SCAN, from cells of slightly less and more volume with the shape and atoms relaxed, at 0 K", "program": "dft", "known_error": "In our tests of r²SCAN on nine mostly stiff crystals without moments, the gap's dE/d ln V was on average 1.0 eV from the measured one and its dE/dP 7 meV per GPa, though a soft crystal's error per GPa can be many times that."}, "notes": ["The remaining notes are on the crystal's structure and ground state.", "The gap in r²SCAN is typically 20 to 30% too narrow, by our tests."], "caution": "Some of these results are doubtful; see the notes after them.", "values": {"gap_slope_with_pressure_meV_per_GPa": 11.7, "gap_slope_with_log_volume_eV": -0.49, "least_direct_gap_slope_with_log_volume_eV": -0.44, "hydrostatic_bulk_modulus_GPa": 42.0}, "structure": {"cell": {"a": 5.323, "b": 7.026, "c": 7.769, "alpha": 85.86, "beta": 89.14, "gamma": 84.6}, "sites": [["Sr", "1a", 0, 0, 0], ["Sc", "1b", 0, 0, 0.5], ["Sc", "1e", 0.5, 0.5, 0], ["Se", "2i", 0.0111, 0.5472, 0.7337], ["Se", "2i", 0.478, 0.1924, 0.6921], ["O", "2i", 0.023, 0.7098, 0.5642], ["O", "2i", 0.1489, 0.6528, 0.8983], ["O", "2i", 0.2365, 0.9385, 0.2835], ["O", "2i", 0.2837, 0.0168, 0.6795], ["O", "2i", 0.3016, 0.4285, 0.2198], ["O", "2i", 0.4161, 0.2388, 0.9029]], "relaxed_in": "r²SCAN", "starting_structure": "a guess, made by putting other elements into another crystal's structure, and relaxing or resizing it with learned potentials"}, "ground_state": {"method": "r²SCAN", "program": "dft", "energy_above_hull_meV_per_atom": 2, "band_gap_eV": 4.53, "magnetic_order": "none"}, "notes_on_the_results": {"notes": ["With 2% less and more volume (steps of 0.02 in ln V), and the shape and atoms relaxed, the pressure changes by +0.88 and −0.80 GPa, which is a bulk modulus of 42.0 GPa. Each 1% of volume changes a by 0.12%, b by 0.60% and c by 0.24%, and the angles too.", "The r²SCAN gap changes by +11 meV when squeezed and by −9 meV when stretched, so dE/d ln V is −0.49 eV and dE/dP is 11.7 meV per GPa.", "The least direct gap changes by +10 meV when squeezed and by −8 meV when stretched, so its dE/d ln V is −0.44 eV and its dE/dP is 10.6 meV per GPa.", "A slope of under 1 eV in the volume is within the method's error, so even its sign is unsure."]}, "run_times": {"this_property": ["r²SCAN relaxation in a fixed cell, 9 runs (19 atoms, 144 k-points): from 29 s (4 steps) to 50 s (6 steps) on 16 vCPUs (AMD EPYC), summing to 6.0 min.", "r²SCAN single point with band energies, 3 runs (19 atoms, 36 k-points): from 12 s to 16 s (both of those: bands at 69 k-points) on 16 vCPUs (AMD EPYC), summing to 42 s.", "Together these used 1.8 vCPU-hours."]}}